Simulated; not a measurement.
{"formula": "Cs3GeTe3", "space_group": "C2/c", "property": "refractive index and optical absorption", "method": {"name": "r²SCAN+rVV10 by independent particles, moved to HSE06's gap, without excitons, local fields, phonons or spin–orbit coupling", "program": "dft", "known_error": "In our tests on 54 crystals with direct gaps over 1.2 eV, it missed the refractive index measured below the gap by 3% on average, while Abbe numbers were about a quarter too high, and absorption near the edge was often only half the measured."}, "notes": ["If p, d or f levels of Te form a band edge, spin–orbit coupling mixes them, which can brighten a weak or forbidden transition, though not one that parity forbids, and can shrink the spread between polarisations.", "The onsets share the error of HSE06's gap. In our tests on 150 semiconductors to which it gave 1 to 4 eV, HSE06 missed the measured gap by 0.3 eV on average, and was up to about 1 eV too narrow in ionic ones.", "Coordinates of k are in the reciprocal axes of the conventional cell.", "The remaining notes are on the crystal's structure and ground state.", "The gap in r²SCAN+rVV10 is typically 20 to 30% too narrow, by our tests."], "caution": "Some of these results are doubtful; see the notes after them.", "structure": {"cell": {"a": 17.091, "b": 14.255, "c": 10.082, "beta": 97.01}, "sites": [["Cs", "4e", 0, 0.0823, 0.25], ["Cs", "4e", 0, 0.3915, 0.25], ["Cs", "8f", 0.0912, 0.3169, 0.6281], ["Cs", "8f", 0.2094, 0.0318, 0.6754], ["Ge", "8f", 0.1825, 0.2583, 0.0421], ["Te", "8f", 0.0832, 0.1398, 0.9223], ["Te", "8f", 0.1284, 0.4267, 0.9832], ["Te", "8f", 0.1903, 0.2305, 0.2998]], "relaxed_in": "r²SCAN+rVV10", "starting_structure": "a measured one from the Crystallography Open Database"}, "values": {"refractive_index_at_long_wavelengths": 2.32, "electronic_permittivity": 5.39, "refractive_index_at_589_nm": 2.81, "refractive_index_at_589_nm_by_polarisation": {"along b": 2.61, "at 28° from c": 2.73, "at 21° from a": 3.09}, "birefringence_at_long_wavelengths": 0.089, "birefringence_at_589_nm": 0.485, "abbe_number": null, "onset_of_direct_absorption_at_1_per_μm_eV": 1.94, "onset_above_band_gap_eV": 0.03, "onset_of_direct_absorption_at_10_per_μm_eV": 2.2, "direct_absorption_at_589_nm_per_μm": 7.3, "efficiency_of_an_ideal_solar_cell_0.5_μm_thick_by_direct_absorption_percent": 23.6}, "ground_state": {"method": "r²SCAN+rVV10", "program": "dft", "energy_above_hull_meV_per_atom": 0, "magnetic_order": "none"}, "notes_on_the_results": {"notes": ["Every transition is moved up by 0.44 eV, which makes the least direct gap 1.93 eV, as in HSE06. That is also its band gap, to within 0.02 eV.", "The transition across r²SCAN+rVV10's least direct gap, at a point near k = (1.07, 0, −0.33), is weak: its Kane energy 2|p|²/m is 0.57 eV, as a mean over polarisations. That is summed over the 2 transitions within about 0.03 eV of the lowest. The first transition at that point whose mean Kane energy is 1 eV or more lies 1.60 eV higher.", "Some polarisation reaches 1 per μm at 1.93 eV, and at 2.15 eV all of them do, a spread of 0.22 eV. The first polarisation lies at 47° from a and the last along b, 90° apart.", "Up to 9 eV, the mean ε₂, smoothed by 0.1 eV, has peaks of 3.1 at 2.3 eV, 6.3 at 4.4 eV and 8.9 at 5.9 eV.", "Light of 589 nm lies above the direct gap, so the index there is the real part of a complex one, which we haven't tested and which can change fast with the wavelength. The mean index doesn't rise from 656 nm to 486, where it is 2.70 and 2.34, so it has no Abbe number.", "Sunlight (AM1.5G) offers 16.5 mA/cm² above the band gap of 1.92 eV, of which a film 500 nm thick on a mirror, with no reflection at its front, absorbs 15.9. With only the radiative loss of a perfect absorber with that gap, a film's efficiency would be 23.6%.", "Spin–orbit coupling, which is left out, narrows the least direct gap by 0.13 eV, and may move the onsets by as much.", "The remaining notes are on the crystal's structure and ground state.", "Learned potentials relaxed some other structures of this formula and put them higher, and DFT didn't calculate them, so one may still be lower."]}, "run_times": {"this_property": ["HSE06 single point with band energies (28 atoms, 4 k-points, bands at 4 k-points): 44 s on 32 vCPUs (AMD EPYC).", "r²SCAN+rVV10 single point with independent-particle optics (28 atoms, 18 k-points, 378 bands, k·p interpolation between the k-points): 82 s on 16 vCPUs (AMD EPYC).", "r²SCAN+rVV10 single point with independent-particle optics (28 atoms, 18 k-points, 1 k-point for the optics, 51 empty bands): 55 s on 16 vCPUs (AMD EPYC).", "Together these used 60 vCPU-minutes."]}}